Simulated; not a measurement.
{"property": "hyperfine couplings of a paramagnetic defect, as ESR and ENDOR would see them", "host": "bulk hexagonal BN", "formula": "BN", "defect": "an interstitial H", "symbol": "H_i", "charge": 0, "spin_S": "1/2", "method": "Every coupling is calculated by DFT, and not measured, in the plane-wave PAW program VASP 6.6.1 (a patched build), with the tensors as in Szász, Hornos, Marsman and Gali (Phys. Rev. B 88, 075202). Each is under its method's name: the screened hybrid HSE06; DD-PBE0, an unscreened hybrid with a share of 1/ε∞ = 0.262 of exact exchange (with ε∞ from r²SCAN in our DFT code); the meta-GGA r²SCAN; or the GGA PBEsol. With less exact exchange a trapped carrier tends to spread further. The cell has 168 sites, on the measured lattice (Wyckoff, Crystal Structures, volume 1, 1963), with the Γ point alone, a cutoff of 400 eV and the PAW files B, H and N. The starting structure and the spin came from an earlier search over sites, shapes and spins, in r²SCAN and HSE06 in our DFT code. HSE06 relaxed it at that spin, aiming at forces under 0.05 eV/Å. Each method was then made self-consistent at that one structure and spin, from HSE06's orbitals. The contact term includes VASP's perturbative term for the core's polarisation at B and N, which VASP finds with a GGA's potential in every method. The calculation is scalar-relativistic, with no spin–orbit coupling, and so has no g shift and no orbital term. It has no vibrations either. Nuclear spins, moments and abundances are from EasySpin's table, after Stone (IAEA INDC(NDS)-0658 and 0650).", "lab_check": "For nuclei other than transition-metal guests' own, the method passed its check against 73 measured couplings of 45 centres: HSE06's median error in a coupling's size was 7%, with 65 within 30%. DD-PBE0's was 7%, r²SCAN's 10% and PBEsol's 19%. HSE06's median error in 16 measured quadrupole couplings' sizes was 8%, and 58 of 71 centres had the point group of their source's model. Signs weren't checked, and many of the measured values were read from abstracts or from others' tables. Another 8 measured centres have no finished calculation.", "known_error": "In tests in HSE06 on a few centres, the largest coupling of the atom with the most spin changed by up to 7% in a cell twice as large (5 centres, in SiC, AlN, Si₃N₄ and HfO₂), by up to 3% with a higher cutoff and finer grids (9 centres), and by under 1% when relaxed further (10). In the first two of those tests, weaker couplings changed by up to 11% and 6%. All of those were at the Γ point. For five more centres in smaller cells of InGaZnO₄, In₂O₃ and ZnO, three of them at a mean-value point, the higher cutoff and finer grids changed none by over 4%. In narrower gaps the spin reaches further, and the errors are larger: for Se⁺ in Si, in PBEsol, 512 sites on a mesh changed the nearest Si's coupling by about 20%, and a weaker one by over a factor of two. Each PAW file was tested on a few small radicals or free ions, against all-electron X2C in PySCF in the same functional, with the coupling's operator by our own code. Each isotope below has VASP's error in a for the worst test with s-like spin, and for the worst with pure p or d spin, whose a comes from polarisation alone, where there was such a test. Those errors are percentages of the all-electron HSE06 value, and a positive one lies on the side away from zero. With p or d spin, much of r²SCAN's and PBEsol's difference from HSE06 in a is this error in the core's treatment, so b and the atoms' spins compare the functionals more fairly. The field gradients weren't tested in that way. Quadrupole couplings of B, Zn, Ga, Ge and In may be somewhat off. Searching 61 defects again, with three times the random moves, found a lower state at 7 of their 183 stable charges (4%).", "definitions": "Couplings are for H = S·A·I, with the state's whole spin S, and include the sign of the isotope's magnetic moment. The isotropic part a is the contact term. The axial part b is half of the dipolar principal value of largest size, so an axial tensor has a + 2b along its axis and a − b across it. At g = 2, 28.0 MHz splits a line by 1 mT. Vzz is the electric field gradient's principal value of largest size, and η is |Vxx − Vyy|/|Vzz|. In the methods other than HSE06, b and Vzz are from the principal values whose axes lie nearest to HSE06's. An atom's spin is the net spin, in electrons, of all the space that is nearer to it than to any other atom, so a vacancy's is shared among its neighbours. The parts by angular momentum are those within its PAW sphere, which misses much of a diffuse orbital and can take in some of a neighbour's. Places are in Å from the defect's middle. They and the axes are in the Cartesian frame of the primitive cell below. A small v is a vacancy.", "notes": ["In the search this charge was never the lowest, at any Fermi level in the gap, so it would be seen only out of equilibrium, as after light or irradiation."], "structure_in_HSE06": {"in_words": "One H lies between the sites, with 1 B at 1.37 Å.", "atoms_as_element_x_y_z_spin": ["H 0.00 0.00 0.00 0.44", "B 0.00 0.00 1.37 0.02", "N 0.00 0.02 -2.00 0.08"]}, "spin_on_all_atoms_by_element": {"HSE06": {"B": 0.08, "H": 0.44, "N": 0.49}, "DD-PBE0": {"B": 0.08, "H": 0.44, "N": 0.48}, "r²SCAN": {"B": 0.07, "H": 0.42, "N": 0.5}, "PBEsol": {"B": 0.13, "H": 0.39, "N": 0.49}}, "isotopes": {"¹H": {"I": "1/2", "γ/2π_MHz/T": 42.577, "natural_abundance_percent": 99.9885, "tests_on_radicals": {"with s-like spin": {"all_electron_a_in_HSE06_MHz": 1440, "VASP's_error_percent": {"HSE06": 0, "r²SCAN": 1, "PBEsol": 0}}}}, "¹¹B": {"I": "3/2", "γ/2π_MHz/T": 13.663, "Q_barn": 0.04059, "natural_abundance_percent": 80.1, "tests_on_radicals": {"with s-like spin": {"all_electron_a_in_HSE06_MHz": 375, "VASP's_error_percent": {"HSE06": 1, "r²SCAN": 2, "PBEsol": 4}}, "with pure p spin": {"all_electron_a_in_HSE06_MHz": -22.0, "VASP's_error_percent": {"HSE06": 99, "r²SCAN": -81, "PBEsol": 5}}, "VASP's_error_in_b_in_HSE06_percent": 2}}, "¹⁴N": {"I": "1", "γ/2π_MHz/T": 3.078, "Q_barn": 0.02044, "natural_abundance_percent": 99.632, "tests_on_radicals": {"with s-like spin": {"all_electron_a_in_HSE06_MHz": 127, "VASP's_error_percent": {"HSE06": 2, "r²SCAN": 13, "PBEsol": 5}}, "with pure p spin": {"all_electron_a_in_HSE06_MHz": 26.2, "VASP's_error_percent": {"HSE06": 6, "r²SCAN": 67, "PBEsol": 22}}, "VASP's_error_in_b_in_HSE06_percent": 3}}}, "about_the_shells": "No symmetry was imposed on the runs. The approximate point group has those of the crystal's operations that keep the nearby atoms within 0.07 Å (0.2 Å in a flexible network, if its bonds match), and the main spins and their couplings within 15%, in HSE06 or on a mesh if one was run. Spins and tensors are averaged over it, since the supercell and its k-point often have less symmetry than the defect. Where they split like nuclei by more than that, the group found is too low. A shell is the nuclei of one element that lie about as far from the defect's middle and whose principal values match within about 5% of the largest, by symmetry or by chance. Its values are their mean, and its place, neighbours and axis are those of one of them. Only the defect's own atoms, those with the most spin and the most strongly coupled are given, and none that lies nearly as close to the defect's image in the next cell. The values are for one frozen structure, whose spin can be gathered on fewer atoms than ESR finds. A real centre that hops or tunnels between like distortions shows their average, and one on another of the host's sites may differ.", "approximate_point_group": "C3v", "shells": [{"nucleus": "¹H", "count": 1, "role": "the defect's own and the one with the most spin in HSE06", "place_Å": "0.00 0.00 0.00", "neighbours": "1 B at 1.37 Å", "spin_on_each_atom": {"HSE06": 0.437, "DD-PBE0": 0.44, "r²SCAN": 0.422, "PBEsol": 0.385}, "spin_in_its_sphere_in_HSE06": {"s": 0.253, "p": 0.002}, "isotropic_a_MHz": {"HSE06": 966, "DD-PBE0": 973, "r²SCAN": 967, "PBEsol": 816}, "axial_b_MHz": {"HSE06": 7.4, "DD-PBE0": 7.46, "r²SCAN": 6.94, "PBEsol": 6.97}, "principal_values_in_HSE06_MHz": [980, 958, 958], "axis_of_b_in_HSE06": "0.00 0.00 1.00"}, {"nucleus": "¹¹B", "count": 1, "place_Å": "0.00 0.00 1.37", "from_the_nearest_atom_with_the_most_spin_Å": 1.37, "neighbours": "1 H at 1.37 Å and 3 N at 1.48 Å", "spin_on_each_atom": {"HSE06": 0.023, "DD-PBE0": 0.023, "r²SCAN": 0.016, "PBEsol": 0.031}, "spin_in_its_sphere_in_HSE06": {"s": -0.003, "p": 0.035}, "isotropic_a_MHz": {"HSE06": -28.1, "DD-PBE0": -28.3, "r²SCAN": -27.2, "PBEsol": -17.0}, "core's_part_of_a_in_HSE06_MHz": -5.97, "axial_b_MHz": {"HSE06": 8.84, "DD-PBE0": 8.91, "r²SCAN": 8.05, "PBEsol": 8.22}, "principal_values_in_HSE06_MHz": [-37.0, -37.0, -10.4], "axis_of_b_in_HSE06": "0.00 0.00 1.00", "quadrupole_coupling_eQVzz/h_MHz": {"HSE06": 1.94, "DD-PBE0": 1.97, "r²SCAN": 1.9, "PBEsol": 1.63}, "η_in_HSE06": 0.0}, {"nucleus": "¹⁴N", "count": 3, "place_Å": "0.00 -1.47 1.55", "from_the_nearest_atom_with_the_most_spin_Å": 2.13, "neighbours": "3 B at 1.44 to 1.48 Å", "spin_on_each_atom": {"HSE06": 0.113, "DD-PBE0": 0.113, "r²SCAN": 0.115, "PBEsol": 0.109}, "spin_in_its_sphere_in_HSE06": {"s": 0.006, "p": 0.08}, "isotropic_a_MHz": {"HSE06": 13.2, "DD-PBE0": 13.3, "r²SCAN": 16.0, "PBEsol": 10.3}, "core's_part_of_a_in_HSE06_MHz": -6.1, "axial_b_MHz": {"HSE06": 6.33, "DD-PBE0": 6.33, "r²SCAN": 6.49, "PBEsol": 5.86}, "principal_values_in_HSE06_MHz": [25.9, 7.13, 6.63], "axis_of_b_in_HSE06": "0.00 -0.35 0.94", "quadrupole_coupling_eQVzz/h_MHz": {"HSE06": 0.57, "DD-PBE0": 0.56, "r²SCAN": 0.6, "PBEsol": 0.66}, "η_in_HSE06": 0.68}, {"nucleus": "¹⁴N", "count": 1, "place_Å": "0.00 0.02 -2.00", "from_the_nearest_atom_with_the_most_spin_Å": 2.0, "neighbours": "3 B at 1.45 Å", "spin_on_each_atom": {"HSE06": 0.082, "DD-PBE0": 0.082, "r²SCAN": 0.087, "PBEsol": 0.078}, "spin_in_its_sphere_in_HSE06": {"s": 0.006, "p": 0.057}, "isotropic_a_MHz": {"HSE06": 14.0, "DD-PBE0": 14.1, "r²SCAN": 16.9, "PBEsol": 12.2}, "core's_part_of_a_in_HSE06_MHz": -4.3, "axial_b_MHz": {"HSE06": 4.7, "DD-PBE0": 4.72, "r²SCAN": 4.96, "PBEsol": 4.26}, "principal_values_in_HSE06_MHz": [23.4, 9.26, 9.26], "axis_of_b_in_HSE06": "0.00 0.00 1.00", "quadrupole_coupling_eQVzz/h_MHz": {"HSE06": 0.25, "DD-PBE0": 0.23, "r²SCAN": 0.3, "PBEsol": 0.49}, "η_in_HSE06": 0.0}, {"nucleus": "¹¹B", "count": 6, "place_Å": "-1.25 -2.18 1.52", "from_the_nearest_atom_with_the_most_spin_Å": 2.94, "neighbours": "3 N at 1.44 to 1.45 Å", "spin_on_each_atom": {"HSE06": 0.005, "DD-PBE0": 0.005, "r²SCAN": 0.005, "PBEsol": 0.008}, "spin_in_its_sphere_in_HSE06": {"s": -0.001}, "isotropic_a_MHz": {"HSE06": -4.02, "DD-PBE0": -4.04, "r²SCAN": -4.59, "PBEsol": -3.11}, "core's_part_of_a_in_HSE06_MHz": -0.07, "axial_b_MHz": {"HSE06": 0.69, "DD-PBE0": 0.69, "r²SCAN": 0.64, "PBEsol": 0.57}, "principal_values_in_HSE06_MHz": [-5.36, -4.06, -2.64], "quadrupole_coupling_eQVzz/h_MHz": {"HSE06": 3.67, "DD-PBE0": 3.69, "r²SCAN": 3.7, "PBEsol": 3.39}, "η_in_HSE06": 0.03}, {"nucleus": "¹¹B", "count": 3, "place_Å": "0.00 -1.43 -1.96", "from_the_nearest_atom_with_the_most_spin_Å": 2.43, "neighbours": "3 N at 1.44 to 1.45 Å", "spin_on_each_atom": {"HSE06": 0.003, "DD-PBE0": 0.003, "r²SCAN": 0.003, "PBEsol": 0.005}, "spin_in_its_sphere_in_HSE06": {"p": 0.001}, "isotropic_a_MHz": {"HSE06": -1.26, "DD-PBE0": -1.26, "r²SCAN": -1.31, "PBEsol": -0.94}, "core's_part_of_a_in_HSE06_MHz": -0.21, "axial_b_MHz": {"HSE06": 1.12, "DD-PBE0": 1.12, "r²SCAN": 1.12, "PBEsol": 1.09}, "principal_values_in_HSE06_MHz": [-2.84, -1.91, 0.97], "axis_of_b_in_HSE06": "0.00 0.67 0.75", "quadrupole_coupling_eQVzz/h_MHz": {"HSE06": 3.72, "DD-PBE0": 3.74, "r²SCAN": 3.75, "PBEsol": 3.45}, "η_in_HSE06": 0.07}, {"nucleus": "¹⁴N", "count": 3, "place_Å": "-2.50 -1.45 1.50", "from_the_nearest_atom_with_the_most_spin_Å": 3.26, "neighbours": "3 B at 1.45 Å", "spin_on_each_atom": {"HSE06": 0.012, "DD-PBE0": 0.012, "r²SCAN": 0.013, "PBEsol": 0.015}, "spin_in_its_sphere_in_HSE06": {"p": 0.009}, "isotropic_a_MHz": {"HSE06": 0.46, "DD-PBE0": 0.46, "r²SCAN": 0.74, "PBEsol": 0.16}, "core's_part_of_a_in_HSE06_MHz": -0.69, "axial_b_MHz": {"HSE06": 0.64, "DD-PBE0": 0.63, "r²SCAN": 0.66, "PBEsol": 0.75}, "principal_values_in_HSE06_MHz": [1.74, -0.32, -0.05], "axis_of_b_in_HSE06": "-0.08 -0.04 1.00", "quadrupole_coupling_eQVzz/h_MHz": {"HSE06": -0.06, "DD-PBE0": -0.08, "r²SCAN": 0.03, "PBEsol": 0.19}}], "agreement_between_methods": {"about": "Each is against HSE06. The overlap is 1 − Σ|s − s′|/Σ(|s| + |s′|) over all atoms, and is 1 where their spins are the same. The counts and the mean are over the shells above that have a principal value of 5 MHz or more in HSE06, and the mean is of the changes' sizes, in the principal value whose axis lies nearest to that of HSE06's largest. DD-PBE0 has nearly HSE06's share of exact exchange in this host, so their agreement is little test.", "DD-PBE0": {"overlap_of_the_atoms'_spins": 1.0, "shells_with_the_same_sign_of_a": "5 of 5", "same_strongest_shell": true, "mean_change_in_the_largest_principal_value_percent": 1}, "r²SCAN": {"overlap_of_the_atoms'_spins": 0.98, "shells_with_the_same_sign_of_a": "5 of 5", "same_strongest_shell": true, "mean_change_in_the_largest_principal_value_percent": 8}, "PBEsol": {"overlap_of_the_atoms'_spins": 0.93, "shells_with_the_same_sign_of_a": "5 of 5", "same_strongest_shell": true, "mean_change_in_the_largest_principal_value_percent": 18}}, "host_crystal": {"space_group": "P6_3/mmc", "primitive_cell_Å": ["2.5040 0.0000 0.0000", "-1.2520 2.1685 0.0000", "0.0000 0.0000 6.6610"], "supercell_matrix": [[-2, 3, -1], [-2, 3, 1], [5, 3, -1]], "nearest_image_Å": 12.8}, "run_times": ["a rough start in PBEsol or PBEsol+U, an HSE06 relaxation, and the couplings in HSE06 and then in the three other methods, in VASP (169 atoms): 1,593 s on 16 vCPUs (AMD EPYC)."]}